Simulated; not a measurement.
{"material": "PdGa on ZnO(0001)", "family": "contacts to zinc oxide and gallium oxide", "design": {"semiconductor": "ZnO", "face": "(0001)", "contact": "PdGa"}, "name": "PdGa on ZnO(0001)", "semiconductor": "ZnO", "semiconductor_face": "(0001)", "contact": "PdGa", "contact_structure": "relaxed from COD 8103055", "contact_space_group": "P2_13", "spin": "none, so any magnetic order is left out", "terminating_element": null, "segregated_element": null, "method": "Periodic cells of alternating semiconductor and contact, each with two interfaces and its own orientation of the contact, which takes the strain. The learned potential PET-MAD chose each cell's endings and arrangement. Our DFT code then relaxed all but the semiconductor's middle in r²SCAN (PAW, 480 eV). A barrier joins r²SCAN's Fermi level to the bulk's HSE06 band edges through the electrostatic potential in that middle, with spin–orbit coupling in the valence edge. It is the named face's, and the interface energy is the mean of that face's and the opposite one's. The interface energy is against the bulk semiconductor and the strained contact, whose strain energy is the learned potential's, at the chemical potentials given, which are in the middle of any range that is left free, and against the pure element for any added atoms. That with no reservoir has each cell at the potentials that favour it least, of those that the two crystals allow. A relaxation has settled once its forces are under 0.12 eV/Å and the next step promises under 0.03 eV, or once they are under 0.35 eV/Å and two steps have gained under 0.03 eV.", "check_against_measurements": {"summary": "This method failed its comparison with measurements on such contacts. Against published electron barriers of 28 contacts on ZnO and β-Ga₂O₃, it was 0.57 eV off (root mean square), and 0.28 eV too low on average. The difference between two contacts was 0.75 eV off, which is worse than the 0.25 eV of predicting none, as it makes barriers vary with the metal far more than measured ones do. Compounds and interface energies are unchecked. That comparison came before the search was made to favour stoichiometric faces, and a rerun of most of its cases was still worse than predicting none. The calculated gaps of ZnO and β-Ga₂O₃ are only 2.50 and 4.19 eV, against a measured 3.35 (as quoted in Allen's thesis, University of Canterbury, 2008) and 4.88 (as quoted by Mock et al., Physical Review B 96, 245205, 2017), so hole barriers are probably too low. So these values are this method's, and aren't known to be a real contact's.", "properties": {}}, "notes": ["with one cell, the barrier is that of the arrangement found, and another search could give a different one", "on this polar face the barrier is rough, as the potential's slope in the semiconductor's middle is followed in a straight line to the face", "every interface is clean and at 0 K; the search lets the outer 3 to 4 Å of each crystal mix, which for a reactive metal can take up most or all of the contact, as that may be only 11 Å thick", "the search is short and can miss the lowest arrangement, and the barriers have no image lowering or band bending", "the k-mesh is shifted to leave out the zone's centre, so states at a band's very edge aren't sampled; a negative barrier means that the Fermi level lies in the band, and its size is rough", "VASP supplied the band edges' small steps from the k-mesh to the true extrema, and the spin–orbit shift", "in choosing the cells, any more or less O than a stoichiometric face has was priced at whichever end of the semiconductor's range of chemical potentials favours it least", "the search could add or remove outer atoms, so the element that meets the contact needn't be the one that usually ends this face"], "electron_barrier_eV": 0.42, "hole_barrier_eV": 2.08, "hse06_band_gap_eV": 2.5, "interface_energy_J_per_m2": 1.47, "interface_energy_with_no_reservoir_J_per_m2": 1.76, "values_are": "means over the cells", "cells_without_a_result": 0, "barrier_standard_error_eV": 0.27, "barrier_standard_error_is": "from the 0.27 eV by which such a contact's cells usually scatter", "chemical_potentials_against_the_elements_eV": {"Zn": -1.64, "O": -1.64, "Pd": -0.66, "Ga": -0.66}, "cells": [{"contact_face": "(111)", "contact_strains_percent": [-6.6, -6.6], "area_angstrom2": 36.3, "formula": "Ga18O36Pd16Zn36", "electron_barrier_eV": 0.42, "hole_barrier_eV": 2.08, "interface_energy_J_per_m2": 1.47, "rough_electron_barrier_at_the_opposite_face_eV": -0.43, "k_mesh": [6, 6, 1], "largest_force_eV_per_angstrom": 0.116, "relaxation_settled": true, "thickest_mixed_layer_angstrom": 0.0, "contact_atoms": 34, "contact_atoms_over_3.6_angstrom_from_the_semiconductors": 23, "structure_from_the_learned_potential": {"lattice_angstrom": [[6.478, 0.0, 0.0], [-3.239, 5.61, 0.0], [1.057, 3.088, 37.61]], "species": ["Ga", "Ga", "Ga", "Pd", "Pd", "Pd", "Pd", "Ga", "Ga", "Ga", "Ga", "O", "O", "O", "O", "Zn", "Zn", "Zn", "Zn", "O", "O", "O", "O", "Zn", "Zn", "Zn", "Zn", "O", "O", "O", "O", "Zn", "Zn", "Zn", "Zn", "O", "O", "O", "O", "Zn", "Zn", "Zn", "Zn", "O", "O", "O", "O", "Zn", "Zn", "Zn", "Zn", "O", "O", "O", "O", "Zn", "Zn", "Zn", "Zn", "O", "O", "O", "O", "Zn", "Zn", "Zn", "Zn", "Zn", "Zn", "O", "O", "O", "O", "Zn", "Zn", "Zn", "Zn", "O", "O", "O", "O", "Zn", "Zn", "Ga", "Ga", "Pd", "Pd", "Pd", "Ga", "Pd", "Ga", "Ga", "Ga", "Pd", "Pd", "Pd", "Ga", "Pd", "Ga", "Ga", "Ga", "Pd", "Pd", "Pd", "Ga", "Pd"], "cartesian_positions_angstrom": [[4.474, 1.171, -15.936], [0.176, 2.864, -15.93], [-2.576, 5.537, -15.834], [2.247, 1.589, -14.789], [1.846, 4.532, -14.738], [-0.921, 4.385, -14.069], [-0.521, 1.508, -13.88], [3.653, 0.378, -12.836], [1.285, 2.911, -12.812], [-2.978, 5.172, -12.721], [4.412, 2.824, -12.537], [3.328, 0.058, -10.861], [1.522, 2.823, -10.863], [-3.165, 5.538, -10.788], [4.811, 2.82, -10.628], [-0.047, 1.806, -10.154], [1.645, 4.677, -10.124], [3.136, 1.887, -10.097], [-1.49, 4.712, -10.095], [-0.004, 1.855, -8.192], [1.626, 4.674, -8.18], [3.21, 1.874, -8.158], [-1.588, 4.688, -8.152], [4.855, 2.801, -7.53], [-3.224, 5.603, -7.508], [1.59, 2.806, -7.496], [3.261, 0.01, -7.481], [0.002, -0.0, -5.552], [4.856, 2.806, -5.566], [0.005, 5.614, -5.534], [1.612, 2.807, -5.545], [1.624, 4.675, -4.888], [3.238, 1.878, -4.892], [-1.618, 4.67, -4.894], [-0.009, 1.869, -4.892], [1.619, 4.675, -2.929], [3.239, 1.87, -2.929], [-1.619, 4.675, -2.929], [0.0, 1.87, -2.929], [0.0, 0.0, -2.296], [4.858, 2.805, -2.296], [0.0, 5.61, -2.296], [1.619, 2.805, -2.296], [0.0, 0.0, -0.316], [4.858, 2.805, -0.316], [0.0, 5.61, -0.316], [1.619, 2.805, -0.316], [1.619, 4.675, 0.316], [3.239, 1.87, 0.316], [-1.619, 4.675, 0.316], [0.0, 1.87, 0.316], [1.619, 4.675, 2.296], [3.239, 1.87, 2.296], [-1.619, 4.675, 2.296], [0.0, 1.87, 2.296], [0.0, 0.0, 2.929], [4.858, 2.805, 2.929], [0.0, 5.61, 2.929], [1.619, 2.805, 2.929], [-0.002, 0.004, 4.916], [4.852, 2.8, 4.902], [0.004, 5.607, 4.918], [1.62, 2.804, 4.919], [1.622, 4.672, 5.535], [3.242, 1.869, 5.534], [-1.621, 4.664, 5.504], [-0.01, 1.878, 5.521], [3.216, -0.023, 8.078], [1.616, 2.776, 8.095], [-1.623, 4.643, 7.486], [-0.024, 1.898, 7.512], [1.637, 4.667, 7.539], [3.25, 1.86, 7.529], [0.039, 0.024, 8.072], [-1.631, 2.813, 8.204], [1.702, 4.699, 10.48], [3.222, 1.758, 10.787], [3.316, 5.668, 10.052], [4.799, 2.816, 10.21], [1.614, 2.766, 10.119], [-0.029, 5.518, 10.066], [-0.061, 1.853, 10.883], [-1.647, 4.694, 10.975], [1.654, 3.152, 12.63], [4.535, 0.341, 12.782], [3.389, 4.748, 13.302], [-0.336, 2.072, 13.543], [2.262, 0.845, 13.288], [3.857, 2.546, 14.428], [0.708, 4.412, 14.796], [-1.578, 4.988, 15.379], [5.626, 0.446, 15.51], [1.308, 2.1, 15.541], [2.957, 3.825, 16.56], [3.297, 1.007, 16.58], [-0.948, 2.734, 16.536], [0.69, 4.376, 17.572], [0.681, 0.652, 17.725], [4.933, 1.277, 18.624], [2.336, 2.317, 18.61], [4.537, 4.012, 18.599], [-0.327, 5.702, 19.598], [0.097, 2.873, 19.68], [2.297, 4.634, 19.659], [0.7, 0.646, 20.817], [3.935, 2.567, 20.734]]}, "structure_relaxed_in_r2scan": {"lattice_angstrom": [[6.478, 0.0, 0.0], [-3.239, 5.61, 0.0], [1.04, 3.015, 37.625]], "species": ["Ga", "Ga", "Ga", "Pd", "Pd", "Pd", "Pd", "Ga", "Ga", "Ga", "Ga", "O", "O", "O", "O", "Zn", "Zn", "Zn", "Zn", "O", "O", "O", "O", "Zn", "Zn", "Zn", "Zn", "O", "O", "O", "O", "Zn", "Zn", "Zn", "Zn", "O", "O", "O", "O", "Zn", "Zn", "Zn", "Zn", "O", "O", "O", "O", "Zn", "Zn", "Zn", "Zn", "O", "O", "O", "O", "Zn", "Zn", "Zn", "Zn", "O", "O", "O", "O", "Zn", "Zn", "Zn", "Zn", "Zn", "Zn", "O", "O", "O", "O", "Zn", "Zn", "Zn", "Zn", "O", "O", "O", "O", "Zn", "Zn", "Ga", "Ga", "Pd", "Pd", "Pd", "Ga", "Pd", "Ga", "Ga", "Ga", "Pd", "Pd", "Pd", "Ga", "Pd", "Ga", "Ga", "Ga", "Pd", "Pd", "Pd", "Ga", "Pd"], "cartesian_positions_angstrom": [[4.482, 1.277, -15.932], [0.097, 2.913, -15.893], [-2.679, 5.583, -15.869], [2.196, 1.644, -14.949], [1.729, 4.573, -14.682], [-1.07, 4.51, -14.068], [-0.42, 1.584, -13.832], [3.712, 0.436, -12.891], [1.608, 2.796, -12.774], [-3.1, 5.148, -12.69], [4.454, 2.837, -12.527], [3.34, 0.032, -10.864], [1.552, 2.761, -10.801], [-3.193, 5.502, -10.745], [4.814, 2.817, -10.601], [-0.053, 1.782, -10.177], [1.62, 4.631, -10.115], [3.172, 1.842, -10.071], [-1.484, 4.715, -10.115], [-0.007, 1.839, -8.188], [1.624, 4.653, -8.157], [3.218, 1.858, -8.124], [-1.582, 4.682, -8.149], [4.864, 2.798, -7.542], [-3.222, 5.588, -7.523], [1.586, 2.783, -7.503], [3.265, -0.008, -7.477], [0.003, -0.008, -5.55], [4.858, 2.801, -5.561], [0.007, 5.606, -5.519], [1.611, 2.798, -5.537], [1.627, 4.668, -4.898], [3.239, 1.875, -4.903], [-1.619, 4.666, -4.903], [-0.01, 1.861, -4.903], [1.619, 4.675, -2.929], [3.239, 1.87, -2.929], [-1.619, 4.675, -2.929], [0.0, 1.87, -2.929], [0.0, 0.0, -2.296], [4.858, 2.805, -2.296], [0.0, 5.61, -2.296], [1.619, 2.805, -2.296], [0.0, 0.0, -0.316], [4.858, 2.805, -0.316], [0.0, 5.61, -0.316], [1.619, 2.805, -0.316], [1.619, 4.675, 0.316], [3.239, 1.87, 0.316], [-1.619, 4.675, 0.316], [0.0, 1.87, 0.316], [1.619, 4.675, 2.296], [3.239, 1.87, 2.296], [-1.619, 4.675, 2.296], [0.0, 1.87, 2.296], [0.0, 0.0, 2.929], [4.858, 2.805, 2.929], [0.0, 5.61, 2.929], [1.619, 2.805, 2.929], [-0.001, -0.005, 4.903], [4.847, 2.79, 4.89], [0.002, 5.597, 4.903], [1.621, 2.793, 4.906], [1.622, 4.665, 5.541], [3.241, 1.856, 5.548], [-1.621, 4.655, 5.522], [-0.013, 1.871, 5.529], [3.224, -0.054, 8.124], [1.614, 2.758, 8.111], [-1.619, 4.619, 7.488], [-0.03, 1.876, 7.498], [1.638, 4.647, 7.52], [3.246, 1.828, 7.524], [0.039, 0.003, 8.095], [-1.636, 2.783, 8.232], [1.725, 4.64, 10.562], [3.179, 1.705, 10.82], [3.315, 5.637, 10.05], [4.782, 2.751, 10.213], [1.607, 2.72, 10.094], [-0.014, 5.453, 10.093], [-0.048, 1.823, 10.91], [-1.654, 4.63, 10.979], [1.716, 3.203, 12.706], [4.566, 0.427, 12.805], [3.416, 4.816, 13.27], [-0.317, 2.178, 13.536], [2.282, 0.892, 13.297], [3.865, 2.621, 14.42], [0.72, 4.481, 14.813], [-1.578, 5.027, 15.403], [5.658, 0.525, 15.507], [1.324, 2.161, 15.54], [2.972, 3.878, 16.568], [3.308, 1.062, 16.557], [-0.908, 2.789, 16.582], [0.726, 4.461, 17.597], [0.655, 0.642, 17.776], [4.903, 1.27, 18.649], [2.302, 2.342, 18.602], [4.478, 3.998, 18.64], [-0.357, 5.732, 19.602], [0.043, 2.908, 19.638], [2.278, 4.631, 19.751], [0.682, 0.679, 20.779], [3.919, 2.539, 20.815]]}}], "notes_on_the_results": {"notes": ["the search could add or remove atoms at the chemical potentials given, as if from a reservoir, and the interface energy includes what that gained; had the two crystals been their only source, with pure elements left over, the same cells would give 1.76 J/m², or less if those elements reacted in turn"]}, "run_times": ["structure search with the learned potential PET-MAD (106 atoms): 628 s on 16 vCPUs (AMD EPYC).", "r²SCAN relaxation in our DFT code (106 atoms): 72 s on 16 vCPUs (AMD EPYC).", "r²SCAN single point in our DFT code (106 atoms): 479 s on 16 vCPUs (AMD EPYC)."]}